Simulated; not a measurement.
{"formula": "BeCN2", "space_group": "I-42d", "property": "point defect", "of": {"defect": "Cu on Be's site"}, "method": {"name": "r²SCAN supercell at one k-point, searched from several starting structures in PBEsol, relaxed in VASP, given its energies by single points in our DFT code, corrected for its size, and set against HSE06's band edges", "program": "VASP 6.6.1 for the supercells' structures, with our DFT code for their energies, our DFT code for the band edges and the permittivity, and pydefect 0.10.1 for the correction", "known_error": "Twenty-nine levels of Ti to Cu, nearly all in tetrahedral semiconductors, were 0.2 eV from measured ones on average, but both in gaps of over 3.5 eV were 0.8 too high; formation energies were 0.5 eV off for Schottky and Frenkel pairs, nearly all in halides, and a like calculation of neutral oxygen vacancies was 0.8 eV off. All those tests but the oxygen vacancies' had VASP's energies for the supercells, and not our DFT code's. The cells weren't relaxed again in our DFT code, which would usually change the energies only slightly. A capture's relaxation and emission peak are more sensitive to that."}, "notes": ["Charges from +1 to −3 were calculated, in a supercell of 128 atoms whose images lie 10.9 Å apart. There, at one mean-value k-point, away from Γ, VASP relaxed 16 defect structures with PBEsol, and then, with r²SCAN, the best at each charge that the defect held. A relaxation stops, often at its first step in the second functional, once it is predicted to gain under 4 meV more in the first or 8 meV in the second, and that gain is counted. One that runs out of steps may have up to 50 meV left. The size correction (after Kumagai and Oba) uses a static permittivity of 5.3 to 9.0 by axis.", "Where Cu has a partly filled d or f shell, its levels are less sure, since r²SCAN misplaces such a shell.", "Each charge's spin was chosen at a k-point that splits degenerate levels, and in PBEsol unless another came close there, so a higher one may be the true one. Only the nearest neighbours are listed, so longer bonds may be left out. HSE06 often makes so wide a gap too narrow, by a few tenths of an eV or, in the widest, by over 2 eV, so levels may lie further from one edge or both than is given, and one just inside the true gap may be missed. The edges' error also passes into the formation energies of charged states, and of those with a shallow or localised carrier.", "The remaining notes are on the crystal's structure and ground state.", "The gap in r²SCAN is typically 20 to 30% too narrow, by our tests."], "caution": "Some of these results are doubtful; see the notes after them.", "structure": {"cell": {"a": 7.723, "c": 5.052}, "sites": [["Be", "8d", 0.0525, 0.25, 0.125], ["C", "8d", 0.5625, 0.25, 0.125], ["N", "16e", 0.0708, 0.6977, 0.3977]], "relaxed_in": "r²SCAN", "starting_structure": "a guess, made by putting other elements into another crystal's structure, and relaxing or resizing it with learned potentials"}, "values": {"host_band_gap_eV": 5.8, "stable_charges": [1, 0, -1], "transition_levels": [{"charges": "+1/0", "above_valence_band_eV": 0.68, "below_conduction_band_eV": 5.12}, {"charges": "0/-1", "above_valence_band_eV": 2.3, "below_conduction_band_eV": 3.51}], "formation_energy_with_fermi_level_at_valence_band_top_eV": {"+1": 1.22, "0": 1.9, "-1": 4.2}, "formation_energy_with_fermi_level_in_mid_gap_eV": 1.3, "growth_for_these_energies": {"chemical_potentials_from_elements_at_0_K_eV": {"Cu": 0.0, "Be": -1.98}, "in_equilibrium_with": ["elemental C", "elemental Cu", "solid Be₃N₂ from the Materials Project"]}, "unpaired_electrons": {"+1": 2, "0": 1, "-1": 0}, "capture_of_a_carrier": {"charge_before": 0, "captures": "electron", "zero_phonon_line_eV": 3.51, "relaxation_energy_eV": 0.49, "mean_phonon_energy_meV": 118, "huang_rhys_factor": null, "classical_barrier_to_nonradiative_capture_eV": null, "emission_peak_if_radiative_eV": 3.01, "emission_width_at_300_K_eV": 0.57}}, "ground_state": {"method": "r²SCAN", "program": "our DFT code", "energy_above_hull_meV_per_atom": 61, "magnetic_order": "none"}, "notes_on_the_results": {"notes": ["Aligned by the mean electrostatic potential, HSE06's valence-band top lies 0.56 eV below r²SCAN's, and its conduction-band bottom 0.34 eV above r²SCAN's, whose gap is 4.90 eV with the supercell's settings. Unless it is said below, a deep level stays put while those edges move, so its depth changes by that edge's shift.", "The formation energies and levels are from single points in our DFT code with r²SCAN, at the same k-point, on the structures that VASP relaxed: the perfect cell's and the defect's at charges of +1, 0 and −1. The elements' energies are our DFT code's too, as the chemical potentials are. The structures, the spins, the orbitals that decide which states count and the relaxation that follows a capture are VASP's. So are r²SCAN's own gap and band edges above, and the energy by which the perfect crystal traps a carrier, which therefore compares only roughly with the energies here.", "At a charge of −1, it has 4 N at 1.96 to 2.10 Å, where Be had 4 N at 1.72 to 1.78 Å. At a charge of 0, with one unpaired electron and 54% of the atoms' spin on one Cu, it has 4 N at 1.91 to 2.09 Å, where Be had 4 N at 1.72 to 1.78 Å. At a charge of +1, with two unpaired electrons and 35% of the atoms' spin on one Cu, it has 4 N at 1.91 to 2.01 Å, where Be had 4 N at 1.72 to 1.78 Å.", "By these energies the crystal can't form from N₂ at 1000 K and 1 bar (−1.03 eV for N), so the growth that needs the least of that gas is taken, whether or not it is the best.", "At a charge of 0 the defect can capture an electron from the conduction-band bottom, which frees 3.51 eV. The atoms then move, by 1.7 amu^½ Å in mass-weighted distance, and give 0.49 eV to phonons, so the emission peaks at 3.01 eV. Of that relaxation, 0.24 eV is the correction for the cell's size, mostly for the ions' polarisation beyond it. The motion and its forces are only those within the cell. By the forces that set off that motion, the phonons' mean energy is 118 meV. That makes the band 0.57 eV wide at half its height in the cold, and 0.57 eV at 300 K. The classical barrier to capture and the Huang–Rhys factor are too sensitive to the small forces that were left on the initial structure to be given. Any error in HSE06's gap passes into these energies. Stiff modes rule the phonons' mean energy, and far softer ones the atoms' motion, so a Huang–Rhys factor made from that energy couldn't be trusted. This isn't the light of a transition within Cu's own d or f shells, which wasn't calculated. The electron is taken from its band's edge, though by this method it first traps itself in this crystal, by 1.07 eV, which would lower the zero-phonon line by as much. In our tests in GaN, this method's emission peaks were 0.15 to 0.9 eV too low.", "With the Fermi level less than 1.61 eV below the conduction-band bottom its energy is below zero, so it would form until it had pushed the Fermi level back.", "The remaining notes are on the crystal's structure and ground state.", "The crystal lies 61 meV per atom above another structure of this formula, one from our own calculations in space group Cmc2_1."]}, "run_times": {"this_property": ["Our DFT code, r²SCAN single point, 5 runs: from 6 s (16 atoms, 81 k-points) to 2.1 min (128 atoms, 1 k-point, spin-polarised, charged cell) on 4 vCPUs, summing to 5.8 min.", "Our DFT code, HSE06 single point with band energies (16 atoms, 45 k-points, bands at 3 k-points): 34 s on 16 vCPUs (AMD EPYC).", "Our DFT code, r²SCAN single point with band energies (16 atoms, 6×6×6 k-mesh, bands at 4 k-points): 9 s on 4 vCPUs (AMD EPYC).", "Our DFT code, r²SCAN DFPT Γ-point phonons, permittivity and Born charges with their ground state (16 atoms, 81 k-points, further k-points of its own for the field's response): 21 s on 16 vCPUs (AMD EPYC).", "pydefect, finite-size charge corrections, 18 runs: 2 to 3 s each on 4 vCPUs (AMD EPYC), summing to 46 s.", "Its runs, timed or not, include those on the perfect crystal, and any on an element, but not those behind its hull of competing phases."]}}